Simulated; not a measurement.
{"formula": "Ba6Y2Fe4O15", "space_group": "P2/c", "property": "infrared spectrum", "method": {"name": "r²SCAN+U (U = 2.5 eV on Fe), from the harmonic vibrations at Γ and the Born charges, with those charges from Berry phases, and with the electronic permittivity in HSE06", "program": "dft", "known_error": "In our tests of r²SCAN on 200 measured infrared and Raman lines of 41 crystals, half of the frequencies were within 1.6% and nine in ten within 7%, soft ones worst, but no intensity was compared with a measurement; none of those tests was on a magnet."}, "notes": ["In our tests HSE06's electronic permittivity was 5% below the measured one in MnO, and 7 to 25% below PBEsol+U's in four oxides.", "By symmetry, the optical modes are 39Ag + 42Bg, seen in Raman spectra alone; and 38Au + 40Bu, seen in infrared spectra alone.", "Only a few kinds of bond are examined in naming a mode's motion, so it may also stretch others.", "The lines are at their harmonic, transverse frequencies. Stability away from Γ wasn't calculated. Intensities are areas, averaged over directions and for a mole of the formula as it's written. A relative one has the largest as 100, and is null where symmetry forbids the line. Brackets give the direction of the field that is absorbed. Only the main shares of the kinetic energy are given.", "The remaining notes are on the crystal's structure and ground state.", "In our tests on oxides, the gap in r²SCAN with a U missed measured ones by 0.5 eV on average, and was about as often too wide as too narrow.", "r²SCAN+U can choose the wrong magnetic order, or give one to a crystal that really has none."], "caution": "Some of these results are doubtful; see the notes after them.", "values": {"infrared_active_lines": 78, "strongest_line_cm-1": 565, "its_intensity_km_per_mol": 2311, "total_intensity_km_per_mol": 20945, "highest_polar_longitudinal_frequency_cm-1": 785, "lines": [{"frequency_cm-1": 39, "symmetry": "Bu (⊥ b)", "relative_intensity": 0, "raman_active": false, "kinetic_energy": "Ba 67%"}, {"frequency_cm-1": 40, "symmetry": "Bg", "relative_intensity": null, "raman_active": true, "kinetic_energy": "Ba 87%"}, {"frequency_cm-1": 47, "symmetry": "Bu (⊥ b)", "relative_intensity": 0, "raman_active": false, "kinetic_energy": "Ba 89%"}, {"frequency_cm-1": 47, "symmetry": "Au (∥ b)", "relative_intensity": 0, "raman_active": false, "kinetic_energy": "Ba 66%"}, {"frequency_cm-1": 51, "symmetry": "Ag", "relative_intensity": null, "raman_active": true, "kinetic_energy": "Ba 72%"}, {"frequency_cm-1": 59, "symmetry": "Bg", "relative_intensity": null, "raman_active": true, "kinetic_energy": "Ba 77%"}, {"frequency_cm-1": 63, "symmetry": "Au (∥ b)", "relative_intensity": 0, "raman_active": false, "kinetic_energy": "Ba 87%"}, {"frequency_cm-1": 68, "symmetry": "Ag", "relative_intensity": null, "raman_active": true, "kinetic_energy": "Ba 86%"}, {"frequency_cm-1": 69, "symmetry": "Bg", "relative_intensity": null, "raman_active": true, "kinetic_energy": "Ba 90%"}, {"frequency_cm-1": 71, "symmetry": "Bu (⊥ b)", "relative_intensity": 0, "raman_active": false, "kinetic_energy": "Ba 95%"}, {"frequency_cm-1": 71, "symmetry": "Au (∥ b)", "relative_intensity": 0, "raman_active": false, "kinetic_energy": "Ba 90%"}, {"frequency_cm-1": 72, "symmetry": "Ag", "relative_intensity": null, "raman_active": true, "kinetic_energy": "Ba 93%"}, {"frequency_cm-1": 74, "symmetry": "Au (∥ b)", "relative_intensity": 1, "raman_active": false, "kinetic_energy": "Ba 92%"}, {"frequency_cm-1": 75, "symmetry": "Bg", "relative_intensity": null, "raman_active": true, "kinetic_energy": "Ba 81%"}, {"frequency_cm-1": 76, "symmetry": "Bu (⊥ b)", "relative_intensity": 0, "raman_active": false, "kinetic_energy": "Ba 90%"}, {"frequency_cm-1": 77, "symmetry": "Ag", "relative_intensity": null, "raman_active": true, "kinetic_energy": "Ba 90%"}, {"frequency_cm-1": 78, "symmetry": "Bg", "relative_intensity": null, "raman_active": true, "kinetic_energy": "Ba 87%"}, {"frequency_cm-1": 79, "symmetry": "Au (∥ b)", "relative_intensity": 3, "raman_active": false, "kinetic_energy": "Ba 78%"}, {"frequency_cm-1": 80, "symmetry": "Ag", "relative_intensity": null, "raman_active": true, "kinetic_energy": "Ba 88%"}, {"frequency_cm-1": 82, "symmetry": "Bg", "relative_intensity": null, "raman_active": true, "kinetic_energy": "Ba 90%"}, {"frequency_cm-1": 83, "symmetry": "Ag", "relative_intensity": null, "raman_active": true, "kinetic_energy": "Ba 76%, O 23%"}, {"frequency_cm-1": 84, "symmetry": "Bu (⊥ b)", "relative_intensity": 5, "raman_active": false, "kinetic_energy": "Ba 77%"}, {"frequency_cm-1": 84, "symmetry": "Bg", "relative_intensity": null, "raman_active": true, "kinetic_energy": "Ba 73%, O 19%"}, {"frequency_cm-1": 90, "symmetry": "Au (∥ b)", "relative_intensity": 0, "raman_active": false, "kinetic_energy": "Ba 69%, O 20%"}, {"frequency_cm-1": 92, "symmetry": "Bu (⊥ b)", "relative_intensity": 2, "raman_active": false, "kinetic_energy": "Ba 69%, O 19%"}, {"frequency_cm-1": 94, "symmetry": "Bg", "relative_intensity": null, "raman_active": true, "kinetic_energy": "Ba 56%, O 24%"}, {"frequency_cm-1": 97, "symmetry": "Ag", "relative_intensity": null, "raman_active": true, "kinetic_energy": "Ba 75%, O 18%"}, {"frequency_cm-1": 98, "symmetry": "Bg", "relative_intensity": null, "raman_active": true, "kinetic_energy": "Ba 42%, O 41%"}, {"frequency_cm-1": 101, "symmetry": "Ag", "relative_intensity": null, "raman_active": true, "kinetic_energy": "Ba 53%, O 37%"}, {"frequency_cm-1": 106, "symmetry": "Au (∥ b)", "relative_intensity": 9, "raman_active": false, "kinetic_energy": "Ba 61%, O 26%"}, {"frequency_cm-1": 108, "symmetry": "Bu (⊥ b)", "relative_intensity": 3, "raman_active": false, "kinetic_energy": "Ba 80%"}, {"frequency_cm-1": 110, "symmetry": "Bg", "relative_intensity": null, "raman_active": true, "kinetic_energy": "Ba 56%, O 34%"}, {"frequency_cm-1": 110, "symmetry": "Bu (⊥ b)", "relative_intensity": 3, "raman_active": false, "kinetic_energy": "Ba 47%, O 32%"}, {"frequency_cm-1": 112, "symmetry": "Ag", "relative_intensity": null, "raman_active": true, "kinetic_energy": "Ba 51%, O 38%"}, {"frequency_cm-1": 113, "symmetry": "Au (∥ b)", "relative_intensity": 23, "raman_active": false, "kinetic_energy": "Ba 44%, O 32%"}, {"frequency_cm-1": 114, "symmetry": "Bu (⊥ b)", "relative_intensity": 3, "raman_active": false, "kinetic_energy": "O 50%, Ba 31%"}, {"frequency_cm-1": 115, "symmetry": "Bg", "relative_intensity": null, "raman_active": true, "kinetic_energy": "Ba 63%, O 30%"}, {"frequency_cm-1": 122, "symmetry": "Bu (⊥ b)", "relative_intensity": 3, "raman_active": false, "kinetic_energy": "O 52%, Ba 37%"}, {"frequency_cm-1": 122, "symmetry": "Au (∥ b)", "relative_intensity": 1, "raman_active": false, "kinetic_energy": "O 39%, Ba 25%, Y 20%"}, {"frequency_cm-1": 123, "symmetry": "Ag", "relative_intensity": null, "raman_active": true, "kinetic_energy": "O 46%, Ba 23%, Y 17%"}, {"frequency_cm-1": 125, "symmetry": "Bg", "relative_intensity": null, "raman_active": true, "kinetic_energy": "O 40%, Ba 22%, Fe 22%"}, {"frequency_cm-1": 127, "symmetry": "Bg", "relative_intensity": null, "raman_active": true, "kinetic_energy": "O 43%, Ba 42%"}, {"frequency_cm-1": 129, "symmetry": "Ag", "relative_intensity": null, "raman_active": true, "kinetic_energy": "O 44%, Y 32%"}, {"frequency_cm-1": 129, "symmetry": "Bu (⊥ b)", "relative_intensity": 37, "raman_active": false, "kinetic_energy": "Ba 50%, O 29%, Fe 19%"}, {"frequency_cm-1": 130, "symmetry": "Au (∥ b)", "relative_intensity": 2, "raman_active": false, "kinetic_energy": "O 44%, Ba 25%, Y 22%"}, {"frequency_cm-1": 134, "symmetry": "Bu (⊥ b)", "relative_intensity": 9, "raman_active": false, "kinetic_energy": "O 45%, Ba 25%, Y 16%"}, {"frequency_cm-1": 134, "symmetry": "Bg", "relative_intensity": null, "raman_active": true, "kinetic_energy": "O 64%, Fe 20%"}, {"frequency_cm-1": 134, "symmetry": "Au (∥ b)", "relative_intensity": 0, "raman_active": false, "kinetic_energy": "O 42%, Ba 30%, Fe 15%"}, {"frequency_cm-1": 137, "symmetry": "Ag", "relative_intensity": null, "raman_active": true, "kinetic_energy": "O 61%, Ba 27%"}, {"frequency_cm-1": 140, "symmetry": "Bg", "relative_intensity": null, "raman_active": true, "kinetic_energy": "O 33%, Ba 25%, Fe 22%"}, {"frequency_cm-1": 143, "symmetry": "Ag", "relative_intensity": null, "raman_active": true, "kinetic_energy": "O 44%, Fe 34%"}, {"frequency_cm-1": 145, "symmetry": "Bu (⊥ b)", "relative_intensity": 5, "raman_active": false, "kinetic_energy": "O 74%"}, {"frequency_cm-1": 146, "symmetry": "Au (∥ b)", "relative_intensity": 0, "raman_active": false, "kinetic_energy": "O 58%, Ba 37%"}, {"frequency_cm-1": 151, "symmetry": "Bu (⊥ b)", "relative_intensity": 9, "raman_active": false, "kinetic_energy": "O 44%, Fe 38%"}, {"frequency_cm-1": 151, "symmetry": "Ag", "relative_intensity": null, "raman_active": true, "kinetic_energy": "Y 35%, O 35%, Fe 24%"}, {"frequency_cm-1": 154, "symmetry": "Bg", "relative_intensity": null, "raman_active": true, "kinetic_energy": "O 54%, Fe 25%, Ba 18%"}, {"frequency_cm-1": 155, "symmetry": "Ag", "relative_intensity": null, "raman_active": true, "kinetic_energy": "O 74%"}, {"frequency_cm-1": 158, "symmetry": "Au (∥ b)", "relative_intensity": 3, "raman_active": false, "kinetic_energy": "O 74%, Fe 19%"}, {"frequency_cm-1": 158, "symmetry": "Bg", "relative_intensity": null, "raman_active": true, "kinetic_energy": "O 52%, Fe 20%, Ba 17%"}, {"frequency_cm-1": 160, "symmetry": "Bu (⊥ b)", "relative_intensity": 5, "raman_active": false, "kinetic_energy": "Ba 57%, O 26%, Fe 17%"}, {"frequency_cm-1": 162, "symmetry": "Bg", "relative_intensity": null, "raman_active": true, "kinetic_energy": "O 47%, Fe 26%, Y 19%"}, {"frequency_cm-1": 164, "symmetry": "Ag", "relative_intensity": null, "raman_active": true, "kinetic_energy": "O 77%"}, {"frequency_cm-1": 173, "symmetry": "Bg", "relative_intensity": null, "raman_active": true, "kinetic_energy": "O 53%, Fe 26%"}, {"frequency_cm-1": 179, "symmetry": "Bu (⊥ b)", "relative_intensity": 2, "raman_active": false, "kinetic_energy": "O 62%, Fe 33%"}, {"frequency_cm-1": 180, "symmetry": "Au (∥ b)", "relative_intensity": 5, "raman_active": false, "kinetic_energy": "O 79%"}, {"frequency_cm-1": 182, "symmetry": "Bu (⊥ b)", "relative_intensity": 9, "raman_active": false, "kinetic_energy": "O 73%, Fe 16%"}, {"frequency_cm-1": 184, "symmetry": "Au (∥ b)", "relative_intensity": 1, "raman_active": false, "kinetic_energy": "O 75%"}, {"frequency_cm-1": 187, "symmetry": "Bg", "relative_intensity": null, "raman_active": true, "kinetic_energy": "O 72%, Fe 16%"}, {"frequency_cm-1": 188, "symmetry": "Ag", "relative_intensity": null, "raman_active": true, "kinetic_energy": "O 78%", "motion": "bends Fe₂O₇ groups"}, {"frequency_cm-1": 194, "symmetry": "Bu (⊥ b)", "relative_intensity": 0, "raman_active": false, "kinetic_energy": "O 82%"}, {"frequency_cm-1": 197, "symmetry": "Au (∥ b)", "relative_intensity": 2, "raman_active": false, "kinetic_energy": "O 75%"}, {"frequency_cm-1": 204, "symmetry": "Ag", "relative_intensity": null, "raman_active": true, "kinetic_energy": "O 63%, Y 18%, Fe 15%"}, {"frequency_cm-1": 206, "symmetry": "Bg", "relative_intensity": null, "raman_active": true, "kinetic_energy": "O 52%, Y 26%"}, {"frequency_cm-1": 211, "symmetry": "Ag", "relative_intensity": null, "raman_active": true, "kinetic_energy": "O 48%, Y 36%"}, {"frequency_cm-1": 212, "symmetry": "Au (∥ b)", "relative_intensity": 5, "raman_active": false, "kinetic_energy": "O 57%, Y 30%"}, {"frequency_cm-1": 214, "symmetry": "Bg", "relative_intensity": null, "raman_active": true, "kinetic_energy": "Fe 48%, O 36%"}, {"frequency_cm-1": 216, "symmetry": "Bu (⊥ b)", "relative_intensity": 60, "raman_active": false, "kinetic_energy": "Y 50%, O 40%"}, {"frequency_cm-1": 217, "symmetry": "Au (∥ b)", "relative_intensity": 0, "raman_active": false, "kinetic_energy": "O 70%, Y 23%"}, {"frequency_cm-1": 225, "symmetry": "Bu (⊥ b)", "relative_intensity": 5, "raman_active": false, "kinetic_energy": "O 81%"}, {"frequency_cm-1": 228, "symmetry": "Ag", "relative_intensity": null, "raman_active": true, "kinetic_energy": "O 42%, Fe 31%, Y 24%"}, {"frequency_cm-1": 231, "symmetry": "Au (∥ b)", "relative_intensity": 49, "raman_active": false, "kinetic_energy": "O 45%, Y 44%"}, {"frequency_cm-1": 233, "symmetry": "Bg", "relative_intensity": null, "raman_active": true, "kinetic_energy": "O 42%, Y 34%, Fe 19%"}, {"frequency_cm-1": 233, "symmetry": "Bu (⊥ b)", "relative_intensity": 0, "raman_active": false, "kinetic_energy": "O 45%, Y 45%"}, {"frequency_cm-1": 236, "symmetry": "Ag", "relative_intensity": null, "raman_active": true, "kinetic_energy": "O 44%, Fe 37%, Y 17%"}, {"frequency_cm-1": 237, "symmetry": "Au (∥ b)", "relative_intensity": 2, "raman_active": false, "kinetic_energy": "O 71%, Fe 21%"}, {"frequency_cm-1": 240, "symmetry": "Bg", "relative_intensity": null, "raman_active": true, "kinetic_energy": "O 49%, Y 29%, Fe 17%"}, {"frequency_cm-1": 245, "symmetry": "Au (∥ b)", "relative_intensity": 0, "raman_active": false, "kinetic_energy": "O 82%, Fe 15%", "motion": "bends FeO₄ groups"}, {"frequency_cm-1": 245, "symmetry": "Bu (⊥ b)", "relative_intensity": 7, "raman_active": false, "kinetic_energy": "O 72%, Y 20%"}, {"frequency_cm-1": 246, "symmetry": "Bu (⊥ b)", "relative_intensity": 15, "raman_active": false, "kinetic_energy": "O 59%, Y 22%, Fe 17%"}, {"frequency_cm-1": 250, "symmetry": "Bg", "relative_intensity": null, "raman_active": true, "kinetic_energy": "O 81%", "motion": "bends Fe₂O₇ groups"}, {"frequency_cm-1": 251, "symmetry": "Ag", "relative_intensity": null, "raman_active": true, "kinetic_energy": "O 54%, Fe 30%", "motion": "bends Fe₂O₇ groups"}, {"frequency_cm-1": 262, "symmetry": "Au (∥ b)", "relative_intensity": 3, "raman_active": false, "kinetic_energy": "Fe 43%, Y 33%, O 24%"}, {"frequency_cm-1": 262, "symmetry": "Bu (⊥ b)", "relative_intensity": 13, "raman_active": false, "kinetic_energy": "O 80%", "motion": "bends Fe₂O₇ groups"}, {"frequency_cm-1": 268, "symmetry": "Ag", "relative_intensity": null, "raman_active": true, "kinetic_energy": "O 67%, Fe 30%"}, {"frequency_cm-1": 268, "symmetry": "Bg", "relative_intensity": null, "raman_active": true, "kinetic_energy": "O 75%, Fe 20%", "motion": "bends Fe₂O₇ groups"}, {"frequency_cm-1": 273, "symmetry": "Bu (⊥ b)", "relative_intensity": 15, "raman_active": false, "kinetic_energy": "O 47%, Fe 38%", "motion": "bends Fe₂O₇ groups"}, {"frequency_cm-1": 274, "symmetry": "Au (∥ b)", "relative_intensity": 2, "raman_active": false, "kinetic_energy": "O 53%, Fe 41%"}, {"frequency_cm-1": 279, "symmetry": "Ag", "relative_intensity": null, "raman_active": true, "kinetic_energy": "O 77%, Fe 20%"}, {"frequency_cm-1": 280, "symmetry": "Bu (⊥ b)", "relative_intensity": 11, "raman_active": false, "kinetic_energy": "O 75%, Fe 22%"}, {"frequency_cm-1": 282, "symmetry": "Au (∥ b)", "relative_intensity": 3, "raman_active": false, "kinetic_energy": "O 74%, Fe 22%"}, {"frequency_cm-1": 286, "symmetry": "Bg", "relative_intensity": null, "raman_active": true, "kinetic_energy": "O 81%"}, {"frequency_cm-1": 287, "symmetry": "Bu (⊥ b)", "relative_intensity": 15, "raman_active": false, "kinetic_energy": "O 72%, Fe 27%"}, {"frequency_cm-1": 288, "symmetry": "Au (∥ b)", "relative_intensity": 0, "raman_active": false, "kinetic_energy": "O 81%", "motion": "bends Fe₂O₇ groups"}, {"frequency_cm-1": 291, "symmetry": "Bg", "relative_intensity": null, "raman_active": true, "kinetic_energy": "O 75%, Fe 20%", "motion": "bends Fe₂O₇ groups"}, {"frequency_cm-1": 294, "symmetry": "Ag", "relative_intensity": null, "raman_active": true, "kinetic_energy": "O 72%, Fe 26%"}, {"frequency_cm-1": 295, "symmetry": "Bu (⊥ b)", "relative_intensity": 10, "raman_active": false, "kinetic_energy": "O 56%, Fe 38%"}, {"frequency_cm-1": 298, "symmetry": "Bg", "relative_intensity": null, "raman_active": true, "kinetic_energy": "O 91%", "motion": "bends FeO₄ groups"}, {"frequency_cm-1": 299, "symmetry": "Au (∥ b)", "relative_intensity": 15, "raman_active": false, "kinetic_energy": "Fe 49%, O 47%", "motion": "bends FeO₄ groups"}, {"frequency_cm-1": 300, "symmetry": "Ag", "relative_intensity": null, "raman_active": true, "kinetic_energy": "O 88%", "motion": "bends FeO₄ groups"}, {"frequency_cm-1": 300, "symmetry": "Ag", "relative_intensity": null, "raman_active": true, "kinetic_energy": "O 64%, Fe 32%"}, {"frequency_cm-1": 304, "symmetry": "Au (∥ b)", "relative_intensity": 0, "raman_active": false, "kinetic_energy": "O 63%, Fe 34%", "motion": "bends FeO₄ groups"}, {"frequency_cm-1": 305, "symmetry": "Bu (⊥ b)", "relative_intensity": 4, "raman_active": false, "kinetic_energy": "O 62%, Fe 34%", "motion": "bends FeO₄ groups"}, {"frequency_cm-1": 305, "symmetry": "Ag", "relative_intensity": null, "raman_active": true, "kinetic_energy": "O 83%", "motion": "bends FeO₄ groups"}, {"frequency_cm-1": 306, "symmetry": "Bg", "relative_intensity": null, "raman_active": true, "kinetic_energy": "O 72%, Fe 23%", "motion": "bends FeO₄ groups"}, {"frequency_cm-1": 307, "symmetry": "Bu (⊥ b)", "relative_intensity": 60, "raman_active": false, "kinetic_energy": "O 68%, Fe 25%"}, {"frequency_cm-1": 312, "symmetry": "Bg", "relative_intensity": null, "raman_active": true, "kinetic_energy": "O 50%, Fe 33%, Y 15%", "motion": "bends FeO₄ groups"}, {"frequency_cm-1": 314, "symmetry": "Bu (⊥ b)", "relative_intensity": 7, "raman_active": false, "kinetic_energy": "O 74%, Fe 23%", "motion": "bends Fe₂O₇ groups"}, {"frequency_cm-1": 318, "symmetry": "Au (∥ b)", "relative_intensity": 0, "raman_active": false, "kinetic_energy": "O 62%, Fe 33%", "motion": "bends Fe₂O₇ groups"}, {"frequency_cm-1": 322, "symmetry": "Ag", "relative_intensity": null, "raman_active": true, "kinetic_energy": "O 51%, Fe 33%"}, {"frequency_cm-1": 324, "symmetry": "Bg", "relative_intensity": null, "raman_active": true, "kinetic_energy": "O 74%, Fe 20%", "motion": "bends Fe₂O₇ groups"}, {"frequency_cm-1": 357, "symmetry": "Bg", "relative_intensity": null, "raman_active": true, "kinetic_energy": "O 83%"}, {"frequency_cm-1": 360, "symmetry": "Au (∥ b)", "relative_intensity": 0, "raman_active": false, "kinetic_energy": "O 68%, Fe 31%"}, {"frequency_cm-1": 360, "symmetry": "Ag", "relative_intensity": null, "raman_active": true, "kinetic_energy": "O 61%, Fe 38%"}, {"frequency_cm-1": 369, "symmetry": "Bu (⊥ b)", "relative_intensity": 4, "raman_active": false, "kinetic_energy": "O 95%"}, {"frequency_cm-1": 372, "symmetry": "Ag", "relative_intensity": null, "raman_active": true, "kinetic_energy": "O 84%", "motion": "bends FeO₄ groups"}, {"frequency_cm-1": 376, "symmetry": "Au (∥ b)", "relative_intensity": 4, "raman_active": false, "kinetic_energy": "O 86%"}, {"frequency_cm-1": 384, "symmetry": "Bg", "relative_intensity": null, "raman_active": true, "kinetic_energy": "O 85%", "motion": "bends FeO₄ groups"}, {"frequency_cm-1": 391, "symmetry": "Ag", "relative_intensity": null, "raman_active": true, "kinetic_energy": "O 78%"}, {"frequency_cm-1": 395, "symmetry": "Au (∥ b)", "relative_intensity": 0, "raman_active": false, "kinetic_energy": "O 81%"}, {"frequency_cm-1": 541, "symmetry": "Bg", "relative_intensity": null, "raman_active": true, "kinetic_energy": "O 85%", "motion": "stretches Fe–O antisymmetrically"}, {"frequency_cm-1": 547, "symmetry": "Ag", "relative_intensity": null, "raman_active": true, "kinetic_energy": "O 88%", "motion": "stretches Fe–O antisymmetrically"}, {"frequency_cm-1": 553, "symmetry": "Bu (⊥ b)", "relative_intensity": 86, "raman_active": false, "kinetic_energy": "O 77%, Fe 22%", "motion": "stretches Fe–O antisymmetrically"}, {"frequency_cm-1": 560, "symmetry": "Bg", "relative_intensity": null, "raman_active": true, "kinetic_energy": "O 76%, Fe 24%", "motion": "stretches Fe–O antisymmetrically"}, {"frequency_cm-1": 564, "symmetry": "Bu (⊥ b)", "relative_intensity": 30, "raman_active": false, "kinetic_energy": "O 85%", "motion": "stretches Fe–O antisymmetrically"}, {"frequency_cm-1": 565, "symmetry": "Au (∥ b)", "relative_intensity": 100, "raman_active": false, "kinetic_energy": "O 83%, Fe 17%", "motion": "stretches Fe–O antisymmetrically"}, {"frequency_cm-1": 568, "symmetry": "Ag", "relative_intensity": null, "raman_active": true, "kinetic_energy": "O 79%, Fe 21%", "motion": "stretches Fe–O antisymmetrically"}, {"frequency_cm-1": 570, "symmetry": "Au (∥ b)", "relative_intensity": 30, "raman_active": false, "kinetic_energy": "O 80%, Fe 20%", "motion": "stretches Fe–O antisymmetrically"}, {"frequency_cm-1": 574, "symmetry": "Bg", "relative_intensity": null, "raman_active": true, "kinetic_energy": "O 85%", "motion": "stretches Fe–O antisymmetrically"}, {"frequency_cm-1": 575, "symmetry": "Ag", "relative_intensity": null, "raman_active": true, "kinetic_energy": "O 84%, Fe 16%", "motion": "stretches Fe–O antisymmetrically"}, {"frequency_cm-1": 580, "symmetry": "Bu (⊥ b)", "relative_intensity": 59, "raman_active": false, "kinetic_energy": "O 87%", "motion": "stretches Fe–O antisymmetrically"}, {"frequency_cm-1": 582, "symmetry": "Au (∥ b)", "relative_intensity": 3, "raman_active": false, "kinetic_energy": "O 85%", "motion": "stretches Fe–O antisymmetrically"}, {"frequency_cm-1": 583, "symmetry": "Ag", "relative_intensity": null, "raman_active": true, "kinetic_energy": "O 84%, Fe 16%", "motion": "stretches Fe–O antisymmetrically"}, {"frequency_cm-1": 586, "symmetry": "Bg", "relative_intensity": null, "raman_active": true, "kinetic_energy": "O 84%, Fe 16%", "motion": "stretches Fe–O antisymmetrically"}, {"frequency_cm-1": 587, "symmetry": "Bu (⊥ b)", "relative_intensity": 31, "raman_active": false, "kinetic_energy": "O 87%", "motion": "stretches Fe–O antisymmetrically"}, {"frequency_cm-1": 610, "symmetry": "Au (∥ b)", "relative_intensity": 21, "raman_active": false, "kinetic_energy": "O 82%, Fe 18%", "motion": "stretches Fe–O antisymmetrically"}, {"frequency_cm-1": 620, "symmetry": "Bg", "relative_intensity": null, "raman_active": true, "kinetic_energy": "O 92%", "motion": "stretches Fe–O"}, {"frequency_cm-1": 627, "symmetry": "Ag", "relative_intensity": null, "raman_active": true, "kinetic_energy": "O 78%, Fe 22%", "motion": "stretches Fe–O antisymmetrically"}, {"frequency_cm-1": 634, "symmetry": "Bu (⊥ b)", "relative_intensity": 57, "raman_active": false, "kinetic_energy": "O 82%, Fe 18%", "motion": "stretches Fe–O"}, {"frequency_cm-1": 664, "symmetry": "Au (∥ b)", "relative_intensity": 6, "raman_active": false, "kinetic_energy": "O 89%", "motion": "stretches Fe–O"}, {"frequency_cm-1": 668, "symmetry": "Bu (⊥ b)", "relative_intensity": 11, "raman_active": false, "kinetic_energy": "O 95%", "motion": "stretches Fe–O"}, {"frequency_cm-1": 690, "symmetry": "Ag", "relative_intensity": null, "raman_active": true, "kinetic_energy": "O 96%", "motion": "stretches Fe–O symmetrically"}, {"frequency_cm-1": 695, "symmetry": "Bg", "relative_intensity": null, "raman_active": true, "kinetic_energy": "O 81%, Fe 17%", "motion": "stretches Fe–O antisymmetrically"}, {"frequency_cm-1": 698, "symmetry": "Au (∥ b)", "relative_intensity": 0, "raman_active": false, "kinetic_energy": "O 97%", "motion": "stretches Fe–O symmetrically"}, {"frequency_cm-1": 716, "symmetry": "Bu (⊥ b)", "relative_intensity": 1, "raman_active": false, "kinetic_energy": "O 92%", "motion": "stretches Fe–O"}, {"frequency_cm-1": 719, "symmetry": "Bg", "relative_intensity": null, "raman_active": true, "kinetic_energy": "O 96%", "motion": "stretches Fe–O"}, {"frequency_cm-1": 722, "symmetry": "Au (∥ b)", "relative_intensity": 0, "raman_active": false, "kinetic_energy": "O 93%", "motion": "stretches Fe–O"}, {"frequency_cm-1": 724, "symmetry": "Ag", "relative_intensity": null, "raman_active": true, "kinetic_energy": "O 98%", "motion": "stretches Fe–O symmetrically"}, {"frequency_cm-1": 778, "symmetry": "Bg", "relative_intensity": null, "raman_active": true, "kinetic_energy": "O 95%", "motion": "stretches Fe–O antisymmetrically"}, {"frequency_cm-1": 778, "symmetry": "Bu (⊥ b)", "relative_intensity": 8, "raman_active": false, "kinetic_energy": "O 95%", "motion": "stretches Fe–O antisymmetrically"}]}, "structure": {"cell": {"a": 8.047, "b": 5.989, "c": 18.468, "beta": 91.18}, "sites": [["Ba", "2e", 0, 0.2137, 0.25], ["Ba", "2f", 0.5, 0.1651, 0.25], ["Ba", "4g", 0.0252, 0.2512, 0.5892], ["Ba", "4g", 0.4982, 0.2539, 0.5773], ["Y", "4g", 0.2461, 0.2473, 0.409], ["Fe", "4g", 0.2301, 0.2797, 0.7653], ["Fe", "4g", 0.2452, 0.2453, 0.0601], ["O", "2e", 0, 0.7048, 0.25], ["O", "4g", 0.0417, 0.2678, 0.1094], ["O", "4g", 0.2309, 0.4809, 0.991], ["O", "4g", 0.2326, 0.016, 0.5033], ["O", "4g", 0.2519, 0.0607, 0.8391], ["O", "4g", 0.2744, 0.4391, 0.3049], ["O", "4g", 0.3067, 0.1616, 0.6802], ["O", "4g", 0.4715, 0.2584, 0.0891]], "relaxed_in": "r²SCAN+U (U = 2.5 eV on Fe)", "starting_structure": "a calculated one from the Materials Project"}, "ground_state": {"method": "r²SCAN+U", "program": "dft", "energy_above_hull_meV_per_atom": 0, "magnetic_order": "antiferromagnetic"}, "notes_on_the_results": {"notes": ["The second strongest line, at 553 cm⁻¹, is 86% as strong as the strongest, so a small error could make them change places.", "The Born charges, as means over directions and each element's atoms, are 2.70 for Ba, 4.32 for Y, 2.71 for Fe and −2.38 for O. A line's dipole needn't follow from the mean Born charges, since their principal values run from 2.21 to 3.39 for Fe and from −3.69 to −1.46 for O."]}, "run_times": {"this_property": ["r²SCAN+U finite-difference Γ-point phonons with their ground state (108 atoms, 16 k-points, spin-polarised): 1.9 h on 32 vCPUs (Intel Xeon).", "r²SCAN+U single point with Berry-phase polarisation, 82 runs (108 atoms, 18 k-points, spin-polarised): 61 s to 5.4 min each on 16 vCPUs, summing to 5.4 h.", "HSE06 single point (108 atoms, 4 k-points, spin-polarised): 3.4 min on 16 vCPUs (AMD EPYC).", "HSE06 DFPT permittivity and Born charges with their ground state (108 atoms, 4 k-points, further k-points of its own for the field's response, spin-polarised): 29 min on 32 vCPUs (AMD EPYC).", "Together these used 162 vCPU-hours."]}}